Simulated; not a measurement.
{"step": "H in the O vacancy → the vacancy + H on a nearby anion, in a cell of charge +1", "site": "a vacancy of O", "place": "3.0 Å into the orthorhombic Hf₀.₅Zr₀.₅O₂ from interface 1, orthorhombic Hf₀.₅Zr₀.₅O₂(100) under amorphous SiO₂", "stack": "orthorhombic Hf₀.₅Zr₀.₅O₂(100) on amorphous SiO₂", "series": ["the reactions of one O vacancy (at O98, a vacancy of O) in a stack of orthorhombic Hf₀.₅Zr₀.₅O₂(100) on amorphous SiO₂, by the reagent", "the step H in the O vacancy → the vacancy + H on a nearby anion, in a cell of charge +1, at the O vacancy of orthorhombic Hf₀.₅Zr₀.₅O₂ in a stack of orthorhombic Hf₀.₅Zr₀.₅O₂(100) on amorphous SiO₂, by its depth at interface 1, orthorhombic Hf₀.₅Zr₀.₅O₂(100) under amorphous SiO₂", "H in the O vacancy → the vacancy + H on a nearby anion, in a cell of charge +1, at the vacancy that O98 leaves in a stack of orthorhombic HfO₂(100) on amorphous SiO₂, and in stacks of the same bonding, by the share of Zr among Hf and Zr"], "model": "The clean cell has 261 atoms and is 11.3 × 11.3 Å in the plane. It repeats 13 Å of orthorhombic Hf₀.₅Zr₀.₅O₂ and 13 Å of amorphous SiO₂, with no vacuum. The periodic stack has 13 Å of orthorhombic Hf₀.₅Zr₀.₅O₂(100), at its own lattice, and 13 Å of amorphous SiO₂, with two abrupt interfaces and no hydrogen. The crystal's longest axis is normal to the interfaces, so it is polarised along them, and not across them. The glass was melted and quenched between the crystal's faces, with springs to keep the crystal whole, on the learned potential NEP89, and then annealed on the learned potential PET-MAD, while a restraint kept the layers from polarising along the normal. This one was chosen from 8 that r²SCAN relaxed, by their energies, gaps, built-in fields and odd coordinations. It was made with Hf, of which Zr then replaced half, in an ordered pattern. r²SCAN aged it by keeping whichever of 252 local disturbances lowered it, and relaxed its atoms and its period. It is one model of many possible local structures.", "method": "Plane-wave PAW DFT in our DFT code, with waves that fade out about a cutoff of 510 eV and end at 561, the one k-point (¼, ¼, ¼) and 0.01 eV of Gaussian smearing. A model of springs sketched routes for this step, with its possible partners and the sides from which they meet. A learned potential followed those, and proposed 4 routes. The meta-GGA r²SCAN took a single point at each one's top, and relaxed the ends of each, with all atoms free in a fixed lattice. It ran a climbing-image nudged elastic band of five inner images on 2 of them, and the one with about the lowest top is given, with a preference for the named bonds and for low ends. The screened hybrid HSE06 then relaxed that route's ends and band again. The values in the double range-separated hybrid HISS are single points on HSE06's structures. A charge's periodic images are removed by this study's own solution of Komsa and Pasquarello's model for layered dielectrics. A band edge is the bulk's in the same functional, lined up by the potential in its layer. Every functional's start, top and end were solved with a search for lower electronic states. This is one step at one site of one model, and another mechanism can be lower. The energies have no vibrations, tunnelling or temperature.", "known_errors": "Against 10 measured activation energies of H₂'s reaction with dangling bonds and of the H's loss, with zero-point terms, HSE06 was 0.35 eV off on average (16% of their size). That missed our marks, but beat predicting no change between like cases. The others' mean misses were: HISS 0.36 eV (17%), r²SCAN 0.39 eV (18%). At the Si and Ge of a channel, its barriers counted from H₂ in the gas were on average 0.33 eV too low (21%), and its energies to free an H atom 0.48 eV too high (18%). Some of the measured barriers count from H₂ dissolved in the oxide, which could move that first error by 0.1 eV (6%) either way. Those are all in Si, SiGe, SiC or SiO₂, and no other material's, passivant's or step's energy was checked. In 162 cases drawn at random, a wider search from another seed found a top over 0.1 eV lower in r²SCAN for 11, by up to 1.05 eV (65% of its barrier). In 124 cases, VASP's r²SCAN barrier on the same structures differed by 0.01 eV on average (0.9%).", "conventions": "The reaction energy is the end's less the start's. Each is this route's own local minimum, with the reactants or the products side by side, and their lowest form can lie well under it. Atoms keep their numbers in the clean stack, but for added ones and the site's own H, which follow those, and z runs across the layers. Each near atom is given in one periodic image, so a bond may cross the cell's edge. An IAO charge is an atom's charge in our DFT code's intrinsic atomic orbitals. This thin cell's gap is wider than the bulk's, so it can hold a carrier on atoms that it would leave in a thick layer.", "bonds_in_HSE06": {"broken": ["Zr31–H262", "Hf37–H262"], "formed": ["O243–H262"]}, "barrier_eV": {"HSE06": 2.93, "HISS": 3.1, "r²SCAN": 3.03}, "reverse_barrier_eV": {"HSE06": 1.14, "HISS": 1.23, "r²SCAN": 1.1}, "reaction_energy_eV": {"HSE06": 1.78, "HISS": 1.87, "r²SCAN": 1.94}, "agreement_of_the_functionals": {"spread_of_the_barrier": "0.17 eV, or 6% of HSE06's barrier", "all_give_the_reaction_energy_one_sign": true}, "paths": {"HSE06": {"distance_along_it_angstrom": [0.0, 0.7, 1.33, 2.02, 3.08, 4.08, 5.12], "uncorrected_energy_eV": [0.0, 0.47, 2.33, 2.91, 2.53, 2.04, 1.75], "lengths_angstrom": {"Zr31–H262": [2.17, 2.21, 2.42, 2.65, 3.37, 4.29, 4.99], "Hf37–H262": [2.09, 2.45, 2.8, 3.41, 4.33, 4.82, 4.86], "Zr42–H262": [2.56, 2.27, 2.09, 2.15, 2.45, 2.54, 2.7], "Hf46–H262": [2.79, 2.42, 2.21, 2.23, 2.45, 2.76, 2.78], "O243–H262": [2.59, 2.15, 1.44, 1.0, 0.96, 0.96, 0.97]}}, "r²SCAN": {"distance_along_it_angstrom": [0.0, 0.99, 2.03, 3.0, 3.77, 4.43, 5.13], "uncorrected_energy_eV": [0.0, 1.12, 3.02, 2.67, 2.32, 2.02, 1.91], "lengths_angstrom": {"Zr31–H262": [2.16, 2.23, 2.66, 3.31, 4.02, 4.59, 4.97], "Hf37–H262": [2.08, 2.68, 3.47, 4.32, 4.73, 4.91, 4.89], "Zr42–H262": [2.55, 2.16, 2.17, 2.45, 2.52, 2.59, 2.71], "Hf46–H262": [2.83, 2.33, 2.25, 2.45, 2.69, 2.82, 2.78], "O243–H262": [2.61, 1.89, 1.0, 0.97, 0.97, 0.97, 0.97]}}}, "hydrogen's_vibrations_in_r²SCAN": {"moving_atoms_with_all_others_held": ["H262"], "harmonic_modes_per_cm": {"start": [770, 973, 1295], "top": ["407i", 1291, 2915], "end": [505, 913, 3505]}, "zero_point_energy_to_add_eV": {"barrier": {"H": 0.072, "D": 0.051}, "reverse_barrier": {"H": -0.044, "D": -0.031}, "reaction_energy": {"H": 0.117, "D": 0.083}}}, "rates": {"about": "Estimates as (kT/h) exp(−barrier/kT), with any zero-point term above, and with no entropy or tunnelling. They are for atoms that already lie as at that end, so the supply of a reactant isn't in them. A barrier under 0.15 eV has none, nor has a path with no top between its ends, or an end that is held or that lies over a dip. The isotope ratio is from the harmonic partition functions of the modes above. An error of 0.1 eV is a factor of 18 at 125 °C, and of 6 at 400 °C.", "forward at 125 °C": {"log10_per_second": {"HSE06": -25.1, "HISS": -27.2, "r²SCAN": -26.3}, "spread_in_decades": 2.1, "rate_over_that_with_D_for_every_moving_H": 0.6}, "forward at 400 °C": {"log10_per_second": {"HSE06": -9.3, "HISS": -10.6, "r²SCAN": -10.1}, "spread_in_decades": 1.3, "rate_over_that_with_D_for_every_moving_H": 0.9}, "reverse at 125 °C": {"log10_per_second": {"HSE06": -1.0, "HISS": -2.1, "r²SCAN": -0.4}, "spread_in_decades": 1.7, "rate_over_that_with_D_for_every_moving_H": 1.8}, "reverse at 400 °C": {"log10_per_second": {"HSE06": 4.9, "HISS": 4.3, "r²SCAN": 5.2}, "spread_in_decades": 0.9, "rate_over_that_with_D_for_every_moving_H": 1.6}}, "electrons_in_HSE06": {"gap of orthorhombic Hf₀.₅Zr₀.₅O₂, eV": 5.57, "start": {"iao_charges": {"H262": -0.35, "Zr31": 1.58, "Hf37": 1.48, "Zr42": 1.62, "Hf46": 1.55, "O243": -0.71}}, "top": {"iao_charges": {"H262": 0.28, "Zr31": 1.37, "Hf37": 1.31, "Zr42": 1.5, "Hf46": 1.51, "O243": -0.74}, "localised orbitals over the valence edge of orthorhombic Hf₀.₅Zr₀.₅O₂": [{"eV": 3.23, "spin": "both", "filling": 1.0, "largest_shares": {"H262": 0.19, "Hf37": 0.18, "Zr31": 0.16, "Zr42": 0.07}}]}, "end": {"iao_charges": {"H262": 0.41, "Zr31": 1.42, "Hf37": 1.31, "Zr42": 1.48, "Hf46": 1.46, "O243": -0.76}, "localised orbitals over the valence edge of orthorhombic Hf₀.₅Zr₀.₅O₂": [{"eV": 2.94, "spin": "both", "filling": 1.0, "largest_shares": {"Hf37": 0.2, "Zr31": 0.17, "Zr42": 0.15, "Hf46": 0.09}}, {"eV": 5.39, "spin": "both", "filling": 0.0, "largest_shares": {"Zr31": 0.16, "Zr42": 0.11, "Zr41": 0.05, "Zr44": 0.05}}]}}, "ends_in_HSE06": {"start": [{"atom": "H262", "bonds_angstrom": {"Hf37": 2.085, "Zr31": 2.168}, "bond_angles_degrees": [134.9]}, {"atom": "Zr31", "bonds_angstrom": {"O51": 2.078, "O101": 2.101, "O81": 2.12, "O79": 2.129, "O67": 2.157, "O117": 2.165, "H262": 2.168}}, {"atom": "Hf37", "bonds_angstrom": {"O83": 2.056, "H262": 2.085, "O80": 2.093, "O107": 2.135, "O66": 2.168, "O121": 2.188, "O118": 2.193}}, {"atom": "Zr42", "bonds_angstrom": {"O243": 1.927, "O132": 2.127, "O118": 2.148, "O130": 2.152, "O106": 2.16, "O197": 2.268}}, {"atom": "Hf46", "bonds_angstrom": {"O243": 1.951, "O117": 2.006, "O121": 2.047, "O233": 2.085, "O225": 2.093, "O103": 2.423}}, {"atom": "O243", "bonds_angstrom": {"Zr42": 1.927, "Hf46": 1.951}, "bond_angles_degrees": [140.0]}], "end": [{"atom": "H262", "bonds_angstrom": {"O243": 0.968}}, {"atom": "Zr31", "bonds_angstrom": {"O51": 2.076, "O101": 2.113, "O81": 2.13, "O79": 2.149, "O117": 2.156, "O67": 2.247}}, {"atom": "Hf37", "bonds_angstrom": {"O83": 2.051, "O80": 2.117, "O107": 2.159, "O121": 2.189, "O118": 2.19, "O66": 2.255}}, {"atom": "Zr42", "bonds_angstrom": {"O106": 2.078, "O118": 2.089, "O243": 2.123, "O130": 2.125, "O132": 2.196, "O197": 2.279}}, {"atom": "Hf46", "bonds_angstrom": {"O117": 1.989, "O121": 2.033, "O233": 2.094, "O243": 2.1, "O225": 2.108, "O103": 2.384}}, {"atom": "O243", "bonds_angstrom": {"H262": 0.968, "Hf46": 2.1, "Zr42": 2.123}, "bond_angles_degrees": [116.9, 117.7, 125.4]}]}, "near_atoms_in_HSE06_angstrom": {"start": {"H262": [-0.38, 0.8, -1.51], "O243": [-0.13, 0.65, 1.06], "Zr42": [-1.95, 0.43, 0.47], "Hf46": [1.59, 1.32, 0.4], "O117": [2.0, -0.1, -0.95], "O130": [-1.5, -1.47, -0.42], "Zr31": [0.65, -0.85, -2.47], "O225": [2.35, -0.15, 1.67], "O134": [1.27, -2.29, 1.58], "O121": [0.62, 3.03, -0.17], "O118": [-2.29, 2.25, -0.62], "Hf37": [-0.64, 2.82, -1.95], "O199": [-1.34, -2.1, 2.16], "Si177": [1.72, -1.21, 2.74], "O106": [-3.46, -0.04, -0.99], "O197": [-2.49, 2.12, 1.9], "O81": [-1.09, -1.95, -2.99], "O132": [-3.48, -0.08, 1.86], "O232": [0.58, -0.9, 3.84], "O83": [1.2, 2.57, -2.83], "O103": [3.34, 2.05, -1.11], "O51": [0.07, 0.33, -4.07], "O233": [3.09, 2.36, 1.41], "O80": [-2.04, 2.0, -3.27], "Si175": [-3.79, 1.38, 2.55]}, "top, those over 0.1 Å from the start": {"H262": [0.0, 0.0, 0.0], "O243": [-0.08, 0.38, 0.92], "Zr42": [-2.07, 0.46, 0.35], "Hf46": [1.71, 1.39, 0.34], "O130": [-1.66, -1.56, -0.32], "O121": [0.57, 3.0, -0.07], "O118": [-2.4, 2.28, -0.66], "O199": [-1.33, -2.2, 2.25]}, "end, those over 0.1 Å from the start": {"H262": [-0.18, 0.49, 2.36], "O243": [-0.15, 0.69, 1.41], "Zr42": [-1.96, 0.49, 0.33]}}, "other_routes_in_r²SCAN": ["Its top lies 0.12 eV under the given one's."], "run_times": ["r²SCAN relaxation in our DFT code (261 atoms): 148 s on 16 vCPUs (AMD EPYC).", "r²SCAN single point with a search for lower states in our DFT code, 4 runs (261 atoms): 239 to 865 s each on 16 vCPUs (AMD EPYC, Intel Xeon).", "sketches of the reaction's routes from a model of springs: 8 s on 2 vCPUs (AMD EPYC).", "searches for saddles and their ends with a learned potential, and not DFT (261 atoms): 37 s on one shared H100.", "r²SCAN single point in our DFT code, 4 runs (261 atoms): 50 to 61 s each on 16 vCPUs (AMD EPYC, Intel Xeon).", "r²SCAN relaxation of a reaction's end in our DFT code, 8 runs (261 atoms): 117 to 293 s each on 16 vCPUs (AMD EPYC, Intel Xeon).", "r²SCAN elastic band in our DFT code, 2 runs (261 atoms): 1,174 to 1,240 s each on 16 vCPUs (AMD EPYC, Intel Xeon).", "HSE06 relaxation in our DFT code (261 atoms): 552 s on 16 vCPUs (AMD EPYC).", "HSE06 single point with a search for lower states in our DFT code (261 atoms): 51 s on one H200.", "HSE06 relaxation of a reaction's end in our DFT code, 2 runs (261 atoms): 1,115 to 1,636 s each on 16 vCPUs (Intel Xeon, Intel Xeon 6975P-C).", "HSE06 elastic band in our DFT code (261 atoms): 5,369 s on 32 vCPUs (Intel Xeon).", "HSE06 single point with a search for lower states in our DFT code, 3 runs (261 atoms): 1,243 to 3,229 s each on 32 vCPUs (AMD EPYC, Intel Xeon).", "HISS single point with a search for lower states in our DFT code, 3 runs (261 atoms): 1,456 to 2,929 s each on 32 vCPUs (Intel Xeon).", "HISS single point with a search for lower states in our DFT code (261 atoms): 76 s on one H100.", "r²SCAN displacements of hydrogen in our DFT code, 3 runs (261 atoms): 199 to 314 s each on 16 vCPUs (AMD EPYC, Intel Xeon)."]}